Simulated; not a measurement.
{"formula": "Ca2YSbO6", "space_group": "R3", "property": "relaxed structure and formation energy", "method": {"name": "r²SCAN", "program": "dft", "known_error": "On oxides and halides in our tests, it missed measured formation enthalpies by 0.07 eV per atom and volumes by 1% on average. Its competing phases and elements may have used any of our builds. Put on one zero, their energies agreed within 0.13 meV per atom in nine of ten, but about one magnetic run in fifty ended in another state."}, "notes": ["A learned potential took the relaxation's first steps, and DFT finished it. No distortion of lower symmetry was looked for, except any that an order of spins or orbitals brings, so the crystal may be unstable against one.", "The values with spin–orbit coupling rest on a further run, with no atom moved. All the others leave it out.", "The hull is built from a list of measured and predicted phases of these elements, in the same method. Most of those were relaxed by a learned potential and then loosely by DFT, which in a few left the potential's cell as it was.", "In our tests the cohesive energies of 22 transition metals missed by 0.4 eV per atom on average, and a compound carries its elements' errors in proportion.", "A label such as Ca1 counts that element's sites, in the structure's order.", "The formation energy is relative to fcc Ca, hcp Y (ferromagnetic in r²SCAN, unlike the real metal; the moments lower that metal by about 40 meV per Y atom), rhombohedral Sb and O₂ molecules.", "The gap in r²SCAN is typically 20 to 30% too narrow, by our tests."], "structure": {"cell": {"a": 5.688, "c": 14.411}, "sites": [["Ca", "3a", 0, 0, 0], ["Ca", "3a", 0, 0, 0.4979], ["Y", "3a", 0, 0, 0.2253], ["Sb", "3a", 0, 0, 0.7195], ["O", "9b", 0.0085, 0.4051, 0.4576], ["O", "9b", 0.0816, 0.711, 0.2993]], "relaxed_in": "r²SCAN", "before_relaxation": {"source": "a calculated one from the Alexandria database", "space_group": "R3", "cell": {"a": 5.737, "c": 14.624}, "sites": [["Ca", "3a", 0, 0, 0], ["Ca", "3a", 0, 0, 0.4973], ["Y", "3a", 0, 0, 0.2241], ["Sb", "3a", 0, 0, 0.7177], ["O", "9b", 0.0068, 0.4025, 0.4554], ["O", "9b", 0.0798, 0.709, 0.2971]]}}, "values": {"formation_energy_eV_per_atom": -2.923, "energy_above_hull_meV_per_atom": 22, "cohesive_energy_eV_per_atom": 5.71, "band_gap_eV": 4.6, "gap_is_direct": false, "least_direct_gap_eV": 4.86, "density_g_per_cm3": 4.77, "volume_Å3_per_atom": 13.46, "magnetic_order": "none", "formation_energy_with_spin_orbit_eV_per_atom": -2.919, "band_gap_with_spin_orbit_eV": 4.6, "least_direct_gap_with_spin_orbit_eV": 4.86, "dimensions_of_bonding": 3, "is_polar": true, "nearest_neighbours_Å": {"Sb–O": 1.98, "Y–O": 2.19, "Ca–O": 2.31}, "neighbours": {"Ca1": "6 O (3 at 2.31 and 3 at 2.52 Å)", "Ca2": "6 O (3 at 2.35 and 3 at 2.50 Å)", "Y": "6 O (3 at 2.19 and 3 at 2.30 Å) [YO₆ octahedron, angles 84 to 98°]", "Sb": "6 O (3 at 1.98 and 3 at 2.01 Å) [SbO₆ octahedron, angles 85 to 96°]", "O1": "1 Sb at 1.98 Å, 1 Y at 2.30 Å and 2 Ca at 2.35 and 2.52 Å", "O2": "1 Sb at 2.01 Å, 1 Y at 2.19 Å and 2 Ca at 2.31 and 2.50 Å"}, "shortest_distances_of_other_pairs_Å": {"Ca–Sb": 3.19, "Ca–Y": 3.25}, "lowest_mixture_of_other_formulas": [{"formula": "Ca2Sb2O7", "space_group": "Imma", "share_of_atoms": 0.367, "formation_energy_eV_per_atom": -2.36, "structure_is_from": "the Materials Project"}, {"formula": "Y3SbO7", "space_group": "Cmcm", "share_of_atoms": 0.367, "formation_energy_eV_per_atom": -3.247, "structure_is_from": "the Materials Project"}, {"formula": "CaO", "space_group": "Fm-3m", "share_of_atoms": 0.267, "formation_energy_eV_per_atom": -3.219, "structure_is_from": "the Materials Project"}], "energy_above_that_mixture_meV_per_atom": -9}, "notes_on_the_results": {"notes": ["Through its 6 O, Ca1 shares a face with 1 Y, edges with 3 Sb, and corners with 6 Ca (Ca–O–Ca 112 to 116°) and 3 Y. Through its 6 O, Ca2 shares a face with 1 Sb, edges with 3 Y, and corners with 6 Ca (Ca–O–Ca 112 to 116°) and 3 Sb. Through its 6 O, Y shares a face with 1 Ca, edges with 3 Ca, and corners with 3 Ca and 6 Sb. Through its 6 O, Sb shares a face with 1 Ca, edges with 3 Ca, and corners with 3 Ca and 6 Y.", "The crystal lies 22 meV per atom above another structure of this formula, one from our own calculations in space group P2_1/c. That structure has a formation energy of −2.945 eV per atom and 13.1 Å³ per atom, and is listed with 20 atoms in its primitive cell. On its own mesh of k-points, that structure's gap is 4.7 eV in r²SCAN.", "No moments survive from a start with parallel spins.", "The band gap is indirect, from the zone-boundary point k = (0.5, 0, 0.5) to Γ. The least direct gap lies at Γ. Here k is in the reciprocal axes of the conventional cell."]}, "run_times": {"relaxation_and_ground_state": ["The learned potential PET-MAD, first guess at the structure, which DFT may not use (10 atoms): 13 s on 4 vCPUs (Intel Xeon).", "r²SCAN single point, 3 runs (10 atoms): from 6 s (50 k-points) to 16 s (7×7×7 k-mesh) on 4 vCPUs (AMD EPYC), summing to 32 s.", "r²SCAN relaxation (10 atoms, 4×4×4 k-mesh, 5 steps): 11 s on 4 vCPUs (AMD EPYC).", "r²SCAN single point with band energies, 2 runs (10 atoms, 4×4×4 k-mesh): 9 s (bands at 31 k-points) and 16 s (bands at 89 k-points) on 4 vCPUs (AMD EPYC).", "r²SCAN+SOC single point with band energies (10 atoms, 50 k-points, bands at 9 k-points): 16 s on 4 vCPUs (AMD EPYC).", "Together these used 6.5 vCPU-minutes."]}}